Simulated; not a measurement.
{"series": "X–H + H′₂ → X–H′ + HH′ (X is the site's own atom), at the dangling bond that H168 leaves in a stack of Al₂O₃ on Al₀.₂₅Ga₀.₇₅N(0001), and in stacks of the same bonding, by the channel's share of Al", "what_changes": "the channel's share of Al", "about": "These values are gathered from the members' own records, and the series may have further members that aren't given here. A pair of members is compared in the methods that have both. The methods disagree on it if two put it in opposite orders, each by more than any stated margin, and it's otherwise too close to tell if one is within that margin. Signs are counted likewise. A percentage is null where the mean size is within the margin. Agreement between methods doesn't show that they're right.", "quantities": [{"quantity": "the barrier from the start, in eV", "methods_and_checks": [{"for": ["0%: a dangling bond on N, backed by three Ga, with GaN"], "about": "Plane-wave PAW DFT, with waves that fade out about a cutoff of 510 eV and end at 561, the one k-point (¼, ¼, ¼) and 0.01 eV of Gaussian smearing. A learned potential proposed each route, and r²SCAN and HSE06 each relaxed its ends and its elastic band, unless a member's note says otherwise. The other hybrids are single points on HSE06's path, and the other functionals on r²SCAN's. Each member has its own lowest route, so the partner atoms can differ, as well as what the series changes. A route has a start and an end. Each is this route's own local minimum, with the reactants or the products side by side, and their lowest form can lie well under it. Against 10 measured activation energies of H₂'s reaction with dangling bonds and of the H's loss, with zero-point terms, HSE06 was 0.35 eV off on average (16% of their size). That missed our marks, but beat predicting no change between like cases. The others' mean misses were: HISS 0.36 eV (17%), r²SCAN 0.39 eV (18%). At the Si and Ge of a channel, its barriers counted from H₂ in the gas were on average 0.33 eV too low (21%), and its energies to free an H atom 0.48 eV too high (18%). Some of the measured barriers count from H₂ dissolved in the oxide, which could move that first error by 0.1 eV (6%) either way. Those are all in Si, SiGe, SiC or SiO₂, and no other material's, passivant's or step's energy was checked. On Al₂O₃ on GaN(0001): The disorder of so small a cell leaves a built-in field of about 0.9 V/nm in the film, in HSE06, which shifts its levels with depth. The Al₂O₃ has partly ordered, following the crystal, with its O in five planes, so it is no true glass, though its band edges are taken as the glass's."}, {"for": ["25%: a dangling bond on N, backed by three Al, with Al₀.₂₅Ga₀.₇₅N"], "about": "Plane-wave PAW DFT, with waves that fade out about a cutoff of 510 eV and end at 561, the one k-point (¼, ¼, ¼) and 0.01 eV of Gaussian smearing. A learned potential proposed each route, and r²SCAN and HSE06 each relaxed its ends and its elastic band, unless a member's note says otherwise. The other hybrids are single points on HSE06's path, and the other functionals on r²SCAN's. Each member has its own lowest route, so the partner atoms can differ, as well as what the series changes. A route has a start and an end. Each is this route's own local minimum, with the reactants or the products side by side, and their lowest form can lie well under it. Against 10 measured activation energies of H₂'s reaction with dangling bonds and of the H's loss, with zero-point terms, HSE06 was 0.35 eV off on average (16% of their size). That missed our marks, but beat predicting no change between like cases. The others' mean misses were: HISS 0.36 eV (17%), r²SCAN 0.39 eV (18%). At the Si and Ge of a channel, its barriers counted from H₂ in the gas were on average 0.33 eV too low (21%), and its energies to free an H atom 0.48 eV too high (18%). Some of the measured barriers count from H₂ dissolved in the oxide, which could move that first error by 0.1 eV (6%) either way. Those are all in Si, SiGe, SiC or SiO₂, and no other material's, passivant's or step's energy was checked. On Al₂O₃ on Al₀.₂₅Ga₀.₇₅N(0001): The disorder of so small a cell leaves a built-in field of about 0.6 V/nm in the film, in HSE06, which shifts its levels with depth. The Al₂O₃ has partly ordered, following the crystal, with its O in five planes, so it is no true glass, though its band edges are taken as the glass's."}], "members": [{"member": "0%: a dangling bond on N, backed by three Ga, with GaN", "HSE06": 1.86, "HISS": 2.01, "r²SCAN": 1.83, "r²SCAN+rVV10": 1.82, "RPBE": 1.76}, {"member": "25%: a dangling bond on N, backed by three Al, with Al₀.₂₅Ga₀.₇₅N", "HSE06": 2.03, "HISS": 2.23, "r²SCAN": 1.98, "r²SCAN+rVV10": 1.97, "RPBE": 1.85}], "agreement": {"margin": 0.05, "all methods": {"on_each_member's_sign": {"agree": 2, "disagree": 0}, "on_each_pair's_order": {"agree": 1, "disagree": 0}}, "HISS against HSE06": {"on_each_member's_sign": {"agree": 2, "disagree": 0}, "on_each_pair's_order": {"agree": 1, "disagree": 0}, "mean_difference": 0.175, "mean_absolute_difference_as_percent_of_the_mean_size": 9.0, "mean_absolute_difference_in_changes_between_members_as_percent_of_their_mean_size": 29.4}, "r²SCAN against HSE06": {"on_each_member's_sign": {"agree": 2, "disagree": 0}, "on_each_pair's_order": {"agree": 1, "disagree": 0}, "mean_difference": -0.04, "mean_absolute_difference_as_percent_of_the_mean_size": 2.1, "mean_absolute_difference_in_changes_between_members_as_percent_of_their_mean_size": 11.8}, "r²SCAN+rVV10 against HSE06": {"on_each_member's_sign": {"agree": 2, "disagree": 0}, "on_each_pair's_order": {"agree": 1, "disagree": 0}, "mean_difference": -0.05, "mean_absolute_difference_as_percent_of_the_mean_size": 2.6, "mean_absolute_difference_in_changes_between_members_as_percent_of_their_mean_size": 11.8}, "RPBE against HSE06": {"on_each_member's_sign": {"agree": 2, "disagree": 0}, "on_each_pair's_order": {"agree": 1, "disagree": 0}, "mean_difference": -0.14, "mean_absolute_difference_as_percent_of_the_mean_size": 7.2, "mean_absolute_difference_in_changes_between_members_as_percent_of_their_mean_size": 47.1}}}, {"quantity": "the reverse barrier, in eV", "methods_and_checks": [{"for": ["0%: a dangling bond on N, backed by three Ga, with GaN"], "about": "Plane-wave PAW DFT, with waves that fade out about a cutoff of 510 eV and end at 561, the one k-point (¼, ¼, ¼) and 0.01 eV of Gaussian smearing. A learned potential proposed each route, and r²SCAN and HSE06 each relaxed its ends and its elastic band, unless a member's note says otherwise. The other hybrids are single points on HSE06's path, and the other functionals on r²SCAN's. Each member has its own lowest route, so the partner atoms can differ, as well as what the series changes. A route has a start and an end. Each is this route's own local minimum, with the reactants or the products side by side, and their lowest form can lie well under it. Against 10 measured activation energies of H₂'s reaction with dangling bonds and of the H's loss, with zero-point terms, HSE06 was 0.35 eV off on average (16% of their size). That missed our marks, but beat predicting no change between like cases. The others' mean misses were: HISS 0.36 eV (17%), r²SCAN 0.39 eV (18%). At the Si and Ge of a channel, its barriers counted from H₂ in the gas were on average 0.33 eV too low (21%), and its energies to free an H atom 0.48 eV too high (18%). Some of the measured barriers count from H₂ dissolved in the oxide, which could move that first error by 0.1 eV (6%) either way. Those are all in Si, SiGe, SiC or SiO₂, and no other material's, passivant's or step's energy was checked. On Al₂O₃ on GaN(0001): The disorder of so small a cell leaves a built-in field of about 0.9 V/nm in the film, in HSE06, which shifts its levels with depth. The Al₂O₃ has partly ordered, following the crystal, with its O in five planes, so it is no true glass, though its band edges are taken as the glass's."}, {"for": ["25%: a dangling bond on N, backed by three Al, with Al₀.₂₅Ga₀.₇₅N"], "about": "Plane-wave PAW DFT, with waves that fade out about a cutoff of 510 eV and end at 561, the one k-point (¼, ¼, ¼) and 0.01 eV of Gaussian smearing. A learned potential proposed each route, and r²SCAN and HSE06 each relaxed its ends and its elastic band, unless a member's note says otherwise. The other hybrids are single points on HSE06's path, and the other functionals on r²SCAN's. Each member has its own lowest route, so the partner atoms can differ, as well as what the series changes. A route has a start and an end. Each is this route's own local minimum, with the reactants or the products side by side, and their lowest form can lie well under it. Against 10 measured activation energies of H₂'s reaction with dangling bonds and of the H's loss, with zero-point terms, HSE06 was 0.35 eV off on average (16% of their size). That missed our marks, but beat predicting no change between like cases. The others' mean misses were: HISS 0.36 eV (17%), r²SCAN 0.39 eV (18%). At the Si and Ge of a channel, its barriers counted from H₂ in the gas were on average 0.33 eV too low (21%), and its energies to free an H atom 0.48 eV too high (18%). Some of the measured barriers count from H₂ dissolved in the oxide, which could move that first error by 0.1 eV (6%) either way. Those are all in Si, SiGe, SiC or SiO₂, and no other material's, passivant's or step's energy was checked. On Al₂O₃ on Al₀.₂₅Ga₀.₇₅N(0001): The disorder of so small a cell leaves a built-in field of about 0.6 V/nm in the film, in HSE06, which shifts its levels with depth. The Al₂O₃ has partly ordered, following the crystal, with its O in five planes, so it is no true glass, though its band edges are taken as the glass's."}], "members": [{"member": "0%: a dangling bond on N, backed by three Ga, with GaN", "HSE06": 1.86, "HISS": 2.01, "r²SCAN": 1.83, "r²SCAN+rVV10": 1.81, "RPBE": 1.76}, {"member": "25%: a dangling bond on N, backed by three Al, with Al₀.₂₅Ga₀.₇₅N", "HSE06": 2.03, "HISS": 2.23, "r²SCAN": 1.98, "r²SCAN+rVV10": 1.97, "RPBE": 1.85}], "agreement": {"margin": 0.05, "all methods": {"on_each_member's_sign": {"agree": 2, "disagree": 0}, "on_each_pair's_order": {"agree": 1, "disagree": 0}}, "HISS against HSE06": {"on_each_member's_sign": {"agree": 2, "disagree": 0}, "on_each_pair's_order": {"agree": 1, "disagree": 0}, "mean_difference": 0.175, "mean_absolute_difference_as_percent_of_the_mean_size": 9.0, "mean_absolute_difference_in_changes_between_members_as_percent_of_their_mean_size": 29.4}, "r²SCAN against HSE06": {"on_each_member's_sign": {"agree": 2, "disagree": 0}, "on_each_pair's_order": {"agree": 1, "disagree": 0}, "mean_difference": -0.04, "mean_absolute_difference_as_percent_of_the_mean_size": 2.1, "mean_absolute_difference_in_changes_between_members_as_percent_of_their_mean_size": 11.8}, "r²SCAN+rVV10 against HSE06": {"on_each_member's_sign": {"agree": 2, "disagree": 0}, "on_each_pair's_order": {"agree": 1, "disagree": 0}, "mean_difference": -0.055, "mean_absolute_difference_as_percent_of_the_mean_size": 2.8, "mean_absolute_difference_in_changes_between_members_as_percent_of_their_mean_size": 5.9}, "RPBE against HSE06": {"on_each_member's_sign": {"agree": 2, "disagree": 0}, "on_each_pair's_order": {"agree": 1, "disagree": 0}, "mean_difference": -0.14, "mean_absolute_difference_as_percent_of_the_mean_size": 7.2, "mean_absolute_difference_in_changes_between_members_as_percent_of_their_mean_size": 47.1}}}, {"quantity": "the reaction energy, in eV", "methods_and_checks": [{"for": ["0%: a dangling bond on N, backed by three Ga, with GaN"], "about": "Plane-wave PAW DFT, with waves that fade out about a cutoff of 510 eV and end at 561, the one k-point (¼, ¼, ¼) and 0.01 eV of Gaussian smearing. A learned potential proposed each route, and r²SCAN and HSE06 each relaxed its ends and its elastic band, unless a member's note says otherwise. The other hybrids are single points on HSE06's path, and the other functionals on r²SCAN's. Each member has its own lowest route, so the partner atoms can differ, as well as what the series changes. A route has a start and an end. Each is this route's own local minimum, with the reactants or the products side by side, and their lowest form can lie well under it. Against 10 measured activation energies of H₂'s reaction with dangling bonds and of the H's loss, with zero-point terms, HSE06 was 0.35 eV off on average (16% of their size). That missed our marks, but beat predicting no change between like cases. The others' mean misses were: HISS 0.36 eV (17%), r²SCAN 0.39 eV (18%). At the Si and Ge of a channel, its barriers counted from H₂ in the gas were on average 0.33 eV too low (21%), and its energies to free an H atom 0.48 eV too high (18%). Some of the measured barriers count from H₂ dissolved in the oxide, which could move that first error by 0.1 eV (6%) either way. Those are all in Si, SiGe, SiC or SiO₂, and no other material's, passivant's or step's energy was checked. On Al₂O₃ on GaN(0001): The disorder of so small a cell leaves a built-in field of about 0.9 V/nm in the film, in HSE06, which shifts its levels with depth. The Al₂O₃ has partly ordered, following the crystal, with its O in five planes, so it is no true glass, though its band edges are taken as the glass's."}, {"for": ["25%: a dangling bond on N, backed by three Al, with Al₀.₂₅Ga₀.₇₅N"], "about": "Plane-wave PAW DFT, with waves that fade out about a cutoff of 510 eV and end at 561, the one k-point (¼, ¼, ¼) and 0.01 eV of Gaussian smearing. A learned potential proposed each route, and r²SCAN and HSE06 each relaxed its ends and its elastic band, unless a member's note says otherwise. The other hybrids are single points on HSE06's path, and the other functionals on r²SCAN's. Each member has its own lowest route, so the partner atoms can differ, as well as what the series changes. A route has a start and an end. Each is this route's own local minimum, with the reactants or the products side by side, and their lowest form can lie well under it. Against 10 measured activation energies of H₂'s reaction with dangling bonds and of the H's loss, with zero-point terms, HSE06 was 0.35 eV off on average (16% of their size). That missed our marks, but beat predicting no change between like cases. The others' mean misses were: HISS 0.36 eV (17%), r²SCAN 0.39 eV (18%). At the Si and Ge of a channel, its barriers counted from H₂ in the gas were on average 0.33 eV too low (21%), and its energies to free an H atom 0.48 eV too high (18%). Some of the measured barriers count from H₂ dissolved in the oxide, which could move that first error by 0.1 eV (6%) either way. Those are all in Si, SiGe, SiC or SiO₂, and no other material's, passivant's or step's energy was checked. On Al₂O₃ on Al₀.₂₅Ga₀.₇₅N(0001): The disorder of so small a cell leaves a built-in field of about 0.6 V/nm in the film, in HSE06, which shifts its levels with depth. The Al₂O₃ has partly ordered, following the crystal, with its O in five planes, so it is no true glass, though its band edges are taken as the glass's."}], "members": [{"member": "0%: a dangling bond on N, backed by three Ga, with GaN", "HSE06": 0.0, "HISS": 0.0, "r²SCAN": 0.0, "r²SCAN+rVV10": 0.0, "RPBE": 0.0}, {"member": "25%: a dangling bond on N, backed by three Al, with Al₀.₂₅Ga₀.₇₅N", "HSE06": 0.0, "HISS": 0.0, "r²SCAN": 0.0, "r²SCAN+rVV10": 0.0, "RPBE": 0.0}], "agreement": {"margin": 0.05, "all methods": {"on_each_member's_sign": {"agree": 0, "disagree": 0, "too_close_to_tell": 2}, "on_each_pair's_order": {"agree": 0, "disagree": 0, "too_close_to_tell": 1}}, "HISS against HSE06": {"on_each_member's_sign": {"agree": 0, "disagree": 0, "too_close_to_tell": 2}, "on_each_pair's_order": {"agree": 0, "disagree": 0, "too_close_to_tell": 1}, "mean_difference": 0.0, "mean_absolute_difference_as_percent_of_the_mean_size": null, "mean_absolute_difference_in_changes_between_members_as_percent_of_their_mean_size": null}, "r²SCAN against HSE06": {"on_each_member's_sign": {"agree": 0, "disagree": 0, "too_close_to_tell": 2}, "on_each_pair's_order": {"agree": 0, "disagree": 0, "too_close_to_tell": 1}, "mean_difference": 0.0, "mean_absolute_difference_as_percent_of_the_mean_size": null, "mean_absolute_difference_in_changes_between_members_as_percent_of_their_mean_size": null}, "r²SCAN+rVV10 against HSE06": {"on_each_member's_sign": {"agree": 0, "disagree": 0, "too_close_to_tell": 2}, "on_each_pair's_order": {"agree": 0, "disagree": 0, "too_close_to_tell": 1}, "mean_difference": 0.0, "mean_absolute_difference_as_percent_of_the_mean_size": null, "mean_absolute_difference_in_changes_between_members_as_percent_of_their_mean_size": null}, "RPBE against HSE06": {"on_each_member's_sign": {"agree": 0, "disagree": 0, "too_close_to_tell": 2}, "on_each_pair's_order": {"agree": 0, "disagree": 0, "too_close_to_tell": 1}, "mean_difference": 0.0, "mean_absolute_difference_as_percent_of_the_mean_size": null, "mean_absolute_difference_in_changes_between_members_as_percent_of_their_mean_size": null}}}, {"quantity": "the top's height over the separated reactants, with the site neutral, any molecule in the gas and any carrier at the band edge of the material that each member names, in eV", "methods_and_checks": [{"for": ["0%: a dangling bond on N, backed by three Ga, with GaN"], "about": "Plane-wave PAW DFT, with waves that fade out about a cutoff of 510 eV and end at 561, the one k-point (¼, ¼, ¼) and 0.01 eV of Gaussian smearing. A learned potential proposed each route, and r²SCAN and HSE06 each relaxed its ends and its elastic band, unless a member's note says otherwise. The other hybrids are single points on HSE06's path, and the other functionals on r²SCAN's. Each member has its own lowest route, so the partner atoms can differ, as well as what the series changes. A route has a start and an end. Each is this route's own local minimum, with the reactants or the products side by side, and their lowest form can lie well under it. Against 10 measured activation energies of H₂'s reaction with dangling bonds and of the H's loss, with zero-point terms, HSE06 was 0.35 eV off on average (16% of their size). That missed our marks, but beat predicting no change between like cases. The others' mean misses were: HISS 0.36 eV (17%), r²SCAN 0.39 eV (18%). At the Si and Ge of a channel, its barriers counted from H₂ in the gas were on average 0.33 eV too low (21%), and its energies to free an H atom 0.48 eV too high (18%). Some of the measured barriers count from H₂ dissolved in the oxide, which could move that first error by 0.1 eV (6%) either way. Those are all in Si, SiGe, SiC or SiO₂, and no other material's, passivant's or step's energy was checked. On Al₂O₃ on GaN(0001): The disorder of so small a cell leaves a built-in field of about 0.9 V/nm in the film, in HSE06, which shifts its levels with depth. The Al₂O₃ has partly ordered, following the crystal, with its O in five planes, so it is no true glass, though its band edges are taken as the glass's."}, {"for": ["25%: a dangling bond on N, backed by three Al, with Al₀.₂₅Ga₀.₇₅N"], "about": "Plane-wave PAW DFT, with waves that fade out about a cutoff of 510 eV and end at 561, the one k-point (¼, ¼, ¼) and 0.01 eV of Gaussian smearing. A learned potential proposed each route, and r²SCAN and HSE06 each relaxed its ends and its elastic band, unless a member's note says otherwise. The other hybrids are single points on HSE06's path, and the other functionals on r²SCAN's. Each member has its own lowest route, so the partner atoms can differ, as well as what the series changes. A route has a start and an end. Each is this route's own local minimum, with the reactants or the products side by side, and their lowest form can lie well under it. Against 10 measured activation energies of H₂'s reaction with dangling bonds and of the H's loss, with zero-point terms, HSE06 was 0.35 eV off on average (16% of their size). That missed our marks, but beat predicting no change between like cases. The others' mean misses were: HISS 0.36 eV (17%), r²SCAN 0.39 eV (18%). At the Si and Ge of a channel, its barriers counted from H₂ in the gas were on average 0.33 eV too low (21%), and its energies to free an H atom 0.48 eV too high (18%). Some of the measured barriers count from H₂ dissolved in the oxide, which could move that first error by 0.1 eV (6%) either way. Those are all in Si, SiGe, SiC or SiO₂, and no other material's, passivant's or step's energy was checked. On Al₂O₃ on Al₀.₂₅Ga₀.₇₅N(0001): The disorder of so small a cell leaves a built-in field of about 0.6 V/nm in the film, in HSE06, which shifts its levels with depth. The Al₂O₃ has partly ordered, following the crystal, with its O in five planes, so it is no true glass, though its band edges are taken as the glass's."}], "members": [{"member": "0%: a dangling bond on N, backed by three Ga, with GaN", "HSE06": 2.87, "HISS": 2.92, "r²SCAN": 2.8, "r²SCAN+rVV10": 2.67, "RPBE": 3.24}, {"member": "25%: a dangling bond on N, backed by three Al, with Al₀.₂₅Ga₀.₇₅N", "HSE06": 3.03, "HISS": 3.14, "r²SCAN": 2.94, "r²SCAN+rVV10": 2.82, "RPBE": 3.32}], "agreement": {"margin": 0.05, "all methods": {"on_each_member's_sign": {"agree": 2, "disagree": 0}, "on_each_pair's_order": {"agree": 1, "disagree": 0}}, "HISS against HSE06": {"on_each_member's_sign": {"agree": 2, "disagree": 0}, "on_each_pair's_order": {"agree": 1, "disagree": 0}, "mean_difference": 0.08, "mean_absolute_difference_as_percent_of_the_mean_size": 2.7, "mean_absolute_difference_in_changes_between_members_as_percent_of_their_mean_size": 37.5}, "r²SCAN against HSE06": {"on_each_member's_sign": {"agree": 2, "disagree": 0}, "on_each_pair's_order": {"agree": 1, "disagree": 0}, "mean_difference": -0.08, "mean_absolute_difference_as_percent_of_the_mean_size": 2.7, "mean_absolute_difference_in_changes_between_members_as_percent_of_their_mean_size": 12.5}, "r²SCAN+rVV10 against HSE06": {"on_each_member's_sign": {"agree": 2, "disagree": 0}, "on_each_pair's_order": {"agree": 1, "disagree": 0}, "mean_difference": -0.205, "mean_absolute_difference_as_percent_of_the_mean_size": 6.9, "mean_absolute_difference_in_changes_between_members_as_percent_of_their_mean_size": 6.2}, "RPBE against HSE06": {"on_each_member's_sign": {"agree": 2, "disagree": 0}, "on_each_pair's_order": {"agree": 1, "disagree": 0}, "mean_difference": 0.33, "mean_absolute_difference_as_percent_of_the_mean_size": 11.2, "mean_absolute_difference_in_changes_between_members_as_percent_of_their_mean_size": 50.0}}}]}